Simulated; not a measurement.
{"formula": "MnH2F6", "space_group": "C2/c", "property": "band gap", "method": {"name": "HSE06, without phonons or spin–orbit coupling", "program": "dft", "known_error": "In our tests on 44 magnetic insulators of 3d metals, HSE06 missed the measured gap, mostly an edge of absorption, by 0.7 eV on average, and was usually too wide."}, "notes": ["The least direct gap is taken within one spin.", "HSE06's band edges were sought on its k-mesh, at points where the ground state's bands lie at or near their edges, and where its own levels pointed to a narrower gap. So a place that symmetry doesn't fix is usually taken from those bands, and is only rough.", "Excitations within a partly filled d shell can absorb light far below this gap.", "Coordinates of k are in the reciprocal axes of the conventional cell.", "The remaining notes are on the crystal's structure and ground state.", "r²SCAN+U+rVV10 can choose the wrong magnetic order, or give one to a crystal that really has none."], "caution": "The crystal's structure or ground state is in some doubt; see the notes after the results.", "structure": {"cell": {"a": 9.71, "b": 8.416, "c": 4.724, "beta": 97.43}, "sites": [["Mn", "4e", 0, 0.1018, 0.25], ["H", "8f", 0.1333, 0.48, 0.8166], ["F", "8f", 0.1027, 0.0713, 0.6017], ["F", "8f", 0.1107, 0.2369, 0.1326], ["F", "8f", 0.1358, 0.4339, 0.6337]], "relaxed_in": "r²SCAN+U+rVV10 (U = 1.7 eV on Mn)", "starting_structure": "a calculated one from the Alexandria database"}, "values": {"band_gap_eV": 4.46, "gap_type": "indirect, but nearly direct", "valence_top_at": "zone-boundary point k = (0.5, 0.5, 0)", "conduction_bottom_at": "near k = (0.16, 0, −0.18)", "least_direct_gap_eV": 4.49, "least_direct_gap_at": "zone-boundary point k = (0.5, 0.5, 0)", "sizes_of_the_largest_moments_within_atomic_spheres_μB": {"Mn": 2.4}}, "ground_state": {"method": "r²SCAN+U+rVV10", "program": "dft", "energy_above_hull_meV_per_atom": 33, "band_gap_eV": 2.83, "magnetic_order": "ferromagnetic", "kind_of_order_is_decided_in_this_method": false}, "notes_on_the_results": {"notes": ["Both edges belong to the majority spin.", "The remaining notes are on the crystal's structure and ground state.", "The magnetic order is undecided, since the lowest states are too close to rank with confidence."]}, "run_times": {"this_property": ["HSE06 single point with band energies (18 atoms, 45 k-points, bands at 6 k-points, spin-polarised): 36 s on 16 vCPUs (Intel Xeon)."]}}